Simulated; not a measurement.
{"formula": "BaCaVF6", "space_group": "P-31c", "property": "refractive index and optical absorption", "method": {"name": "r²SCAN+U by independent particles, moved to HSE06's gap, without excitons, local fields, phonons or spin–orbit coupling", "program": "dft", "known_error": "We have no test on magnets, and in our tests on 54 other crystals with direct gaps over 1.2 eV, it missed the refractive index measured below the gap by 3% on average."}, "notes": ["In a magnet one shift for all transitions is crude, and those within an ion's own shell, which colour many such crystals, are missing.", "The onsets share the error of HSE06's gap. In our tests on 44 magnetic insulators of 3d metals, HSE06 missed the measured gap, mostly an edge of absorption, by 0.7 eV on average, and was usually too wide.", "The remaining notes are on the crystal's structure and ground state.", "In our tests on five chlorides and bromides, the gap in r²SCAN with a U was up to 1.5 eV too narrow. We have tested no fluoride, whose gap may be several eV too narrow.", "r²SCAN+U can choose the wrong magnetic order, or give one to a crystal that really has none."], "caution": "The crystal's structure or ground state is in some doubt; see the notes after the results.", "values": {"refractive_index_at_long_wavelengths": 1.46, "electronic_permittivity": 2.14, "refractive_index_at_589_nm": 1.47, "refractive_index_at_589_nm_by_polarisation": {"across c": 1.47, "along c": 1.46}, "birefringence_at_long_wavelengths": 0.011, "birefringence_at_589_nm": 0.012, "abbe_number": 74, "onset_of_direct_absorption_at_1_per_μm_eV": 5.23, "onset_above_band_gap_eV": 1.96, "onset_of_direct_absorption_at_10_per_μm_eV": 9.2, "direct_absorption_at_589_nm_per_μm": 0, "efficiency_of_an_ideal_solar_cell_0.5_μm_thick_by_direct_absorption_percent": 0.0}, "structure": {"cell": {"a": 5.714, "c": 11.057}, "sites": [["Ba", "2b", 0, 0, 0], ["Ca", "2c", "1/3", "2/3", 0.25], ["V", "2d", "2/3", "1/3", 0.25], ["F", "12i", 0.0205, 0.3722, 0.6445]], "relaxed_in": "r²SCAN+U (U = 1 eV on V)", "starting_structure": "a calculated one from the Alexandria database"}, "ground_state": {"method": "r²SCAN+U", "program": "dft", "energy_above_hull_meV_per_atom": 70, "magnetic_order": "ferromagnetic", "kind_of_order_is_decided_in_this_method": false}, "notes_on_the_results": {"notes": ["Every transition is moved up by 0.96 eV, which makes the least direct gap 3.27 eV, as in HSE06. That is also its band gap.", "The transition across r²SCAN+U's least direct gap, at Γ, is forbidden or nearly so: its Kane energy 2|p|²/m is under 0.01 eV. No transition at that point up to 3.0 eV higher has a mean Kane energy of 1 eV.", "Direct absorption that is under 1 per μm, but can still matter in a thick piece, begins at the least direct gap of 3.27 eV.", "The polarisations' onsets lie close together: their spread, from where one reaches 1 per μm to where all do, is 0.07 eV.", "Up to 10 eV, the mean ε₂, smoothed, has a peak of 0.24 at 6.4 eV.", "The remaining notes are on the crystal's structure and ground state.", "The magnetic order is undecided, since the lowest states are too close to rank with confidence.", "The gap depends on the order: in r²SCAN+U and on the same k-points, another state, with opposed spins and no net moment, has a gap that is 0.10 eV wider."]}, "run_times": {"this_property": ["HSE06 single point (18 atoms, 32 k-points, spin-polarised): 32 s on 16 vCPUs (AMD EPYC).", "r²SCAN+U single point with independent-particle optics, 2 runs (18 atoms, 150 k-points, spin-polarised): 54 s (1 k-point for the optics, 58 empty bands) and 11 min (93 empty bands) on 16 vCPUs.", "Together these used 3.4 vCPU-hours."]}}